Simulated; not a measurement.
{"formula": "Sc5ZrRh4", "space_group": "P4/mmm", "property": "magnetic moments under pressure", "method": {"name": "r²SCAN, from cells of slightly less and more volume with the shape and atoms relaxed, at 0 K", "program": "dft", "known_error": "In our tests of r²SCAN on three strongly magnetic metals, the net moment's fall with pressure was within 12% of the measured one in two of them, but three times too small in YFe₂, and in 29 crystals whose d ln m/d ln V was 1 or more, another meta-GGA found no magnetic order in half, and typically differed by a factor of two in the rest."}, "caution": "The crystal's structure or ground state is in some doubt; see the notes after the results.", "values": {"log_moment_slope_with_log_volume": 4.75, "hydrostatic_bulk_modulus_GPa": 119}, "structure": {"cell": {"a": 3.219, "c": 17.353}, "sites": [["Sc", "1a", 0, 0, 0], ["Sc", "2g", 0, 0, 0.185], ["Sc", "2g", 0, 0, 0.3688], ["Zr", "1d", 0.5, 0.5, 0.5], ["Rh", "2h", 0.5, 0.5, 0.0925], ["Rh", "2h", 0.5, 0.5, 0.2774]], "relaxed_in": "r²SCAN", "starting_structure": "a calculated one from the Alexandria database"}, "ground_state": {"method": "r²SCAN", "program": "dft", "energy_above_hull_meV_per_atom": 27, "magnetic_order": "antiferromagnetic"}, "notes_on_the_results": {"notes": ["With 2% less and more volume (steps of 0.02 in ln V), and the shape and atoms relaxed, in the same magnetic order, the pressure changes by +2.45 and −2.29 GPa, which is a bulk modulus of 119 GPa. Each 1% of volume changes a by 0.29% and c by 0.43%.", "The integral of the spin density's size, which is 0.09 μB per atom, changes by −11.24% when squeezed and by +7.77% when stretched, so d ln m/d ln V is 4.75.", "The remaining notes are on the crystal's structure and ground state.", "Only some starts reach its moments, and DFT often gives such a metal moments that the real one lacks, so this one's may not be real."]}, "run_times": {"this_property": ["r²SCAN relaxation in a fixed cell, 7 runs (20 atoms, 256 k-points, spin-polarised): from 44 s (1 step) to 1.7 min (3 steps) on 16 vCPUs (AMD EPYC), summing to 8.0 min."]}}